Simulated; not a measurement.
{"formula": "La2Pt4BiSb3", "space_group": "P-4m2", "property": "orbital make-up of the electronic states", "method": {"name": "r²SCAN, with Löwdin's projections of the states", "program": "our DFT code", "known_error": "In our tests on 61 crystals, our DFT code and VASP agreed within 0.05 eV on a centre and 1 point on a share nine times in ten, but another choice of orbitals often changes a share by 10 to 60% of itself, and typically moves a centre by 0.1 eV, or by 0.3 for an early metal's d and 0.7 for a metal's p."}, "notes": ["Our DFT code projects the states on free atoms' orbitals, made orthogonal by Löwdin's method, and our own script averages over energy, so counts and shares are approximate.", "A shell's centre is the mean energy of the middle 80% of its filled states, over all its element's atoms, and its marks are the means around their 10% and 90% points. Its count includes its share of the bonds, so a formally empty shell has one too.", "Energies are from the Fermi level, and states are counted down to −12 eV, or −17 for La 5d, Bi 6s, Bi 6p, Sb 5s and Sb 5p. A shell may have gaps between its marks, so its centre is a mean and needn't be a level. Weight in a distant band can pull a mark far out, and the centre too.", "Densities of states are of both spins, and are converged to about 5%, except beside narrow peaks and in dips. Those at the Fermi level are averaged over about 0.1 eV, so beside a steep edge they take in its tail.", "The rest of the states lies in shells that aren't named, such as most elements' outer s, or in no orbital, as between the atoms. Most metals' empty p shells aren't projected on, so their neighbours' counts and shares take in part of that weight.", "The d shell of La is wide enough to take in part of the neighbours' states, so its weight in the filled states and at the Fermi level can be too high.", "The f shell of La is empty in the free atom, so its count is mixed in from other states, and its weight in the filled states and at the Fermi level depends much on the projection.", "These states are calculated without spin–orbit coupling, which would split Bi 6p, Pt 5d and Sb 5p."], "structure": {"cell": {"a": 4.725, "c": 10.538}, "sites": [["La", "2g", 0, 0.5, 0.2309], ["Pt", "1a", 0, 0, 0], ["Pt", "1b", 0.5, 0.5, 0], ["Pt", "2g", 0, 0.5, 0.6311], ["Bi", "1c", 0.5, 0.5, 0.5], ["Sb", "1d", 0, 0, 0.5], ["Sb", "2g", 0, 0.5, 0.8761]], "relaxed_in": "r²SCAN", "starting_structure": "a calculated one from the Alexandria database"}, "values": {"filled_shells": {"La 5d": {"electrons_per_atom": 2.1, "centre_eV": -2.66, "lower_mark_eV": -7.8, "upper_mark_eV": -0.4}, "La 4f": {"electrons_per_atom": 0.2, "centre_eV": -1.86, "lower_mark_eV": -5.0, "upper_mark_eV": -0.2}, "Pt 5d": {"electrons_per_atom": 9.1, "centre_eV": -3.67, "lower_mark_eV": -5.4, "upper_mark_eV": -1.7}, "Bi 6s": {"electrons_per_atom": 1.8, "centre_eV": -11.46, "lower_mark_eV": -13.0, "upper_mark_eV": -3.6}, "Bi 6p": {"electrons_per_atom": 3.2, "centre_eV": -4.06, "lower_mark_eV": -7.4, "upper_mark_eV": -0.9}, "Sb 5s": {"electrons_per_atom": 1.6, "centre_eV": -10.21, "lower_mark_eV": -11.4, "upper_mark_eV": -3.8}, "Sb 5p": {"electrons_per_atom": 3.4, "centre_eV": -4.11, "lower_mark_eV": -6.4, "upper_mark_eV": -0.9}}, "states_at_the_fermi_level_per_eV_per_atom": 0.35, "mean_states_per_eV_per_atom_in_ranges_from_the_fermi_level": {"−1.5 to 0 eV": 0.57, "−0.3 to 0 eV": 0.37, "0 to 0.3 eV": 0.39, "0 to 1.5 eV": 0.48}, "shares_at_the_fermi_level_percent": {"Pt 5d": 26, "La 5d": 26, "Sb 5p": 21, "Bi 6p": 7, "La 4f": 5, "Sb 5s": 3, "Bi 6s": 1, "the rest": 11}, "states_at_the_fermi_level_per_eV_per_atom_of_its_element": {"La 5d": 0.45, "La 4f": 0.091, "Pt 5d": 0.23, "Bi 6s": 0.031, "Bi 6p": 0.25, "Sb 5s": 0.032, "Sb 5p": 0.25}}, "ground_state": {"method": "r²SCAN", "program": "our DFT code", "energy_above_hull_meV_per_atom": 50, "magnetic_order": "none"}, "notes_on_the_results": {"notes": ["Within 1.5 eV of the Fermi level the density of states, per eV and atom and averaged over about 0.1 eV, is highest (2.18) at the upper end of that range. Within 1.5 eV of the Fermi level it is lowest (0.33) at +0.40 eV."]}, "run_times": {"this_property": ["Our DFT code, r²SCAN single point with density of states (10 atoms, 256 k-points, 1,372-point k-mesh for the density of states): 39 s on 16 vCPUs (AMD EPYC)."]}}